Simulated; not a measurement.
{"formula": "PtAlSn", "space_group": "F-43m", "property": "Mössbauer parameters", "of": {"nucleus": "119Sn"}, "method": {"name": "r²SCAN", "program": "dft", "known_error": "In our tests its isomer shifts missed 27 measured ones by 0.12 mm/s on average, and its splittings were typically a quarter off, and too large for tin(II)."}, "notes": ["The parameters are for atoms at rest. Velocities are for the γ ray of 23.87 keV.", "The isomer shift is against CaSnO₃ or SnO₂, from the density at the nucleus by a straight line that is fitted to the measured shifts of 27 sites. How well it ranks similar crystals hasn't been tested.", "The values leave out spin–orbit coupling.", "The remaining notes are on the crystal's structure and ground state.", "r²SCAN puts grey tin, the reference for Sn, about 0.1 eV per atom too far below white tin, the metal (against the real difference in Mehl et al., arXiv:2010.07168). So a metal's formation energy can be about 0.1 eV too high for each Sn atom, as our fit to measured intermetallics also finds, with a wide scatter. That changes its energy above the hull only where elemental Sn is a competing phase."], "values": {"sites": {"Sn": {"isomer_shift_mm_per_s": 1.49, "quadrupole_splitting_mm_per_s": 0}}}, "structure": {"cell": {"a": 6.167}, "sites": [["Pt", "4a", 0, 0, 0], ["Al", "4c", 0.25, 0.25, 0.25], ["Sn", "4d", 0.75, 0.75, 0.75]], "relaxed_in": "r²SCAN", "starting_structure": "a calculated one from the Alexandria database"}, "ground_state": {"method": "r²SCAN", "program": "dft", "energy_above_hull_meV_per_atom": 45, "magnetic_order": "none"}, "notes_on_the_results": {"notes": ["By Löwdin's projections, Sn's valence shell holds 1.28 s and 2.69 p electrons. These counts move charge from anions to cations, so they compare only between sites with like neighbours, and to about 0.03 electron. In a few test crystals an s electron was worth about +3.6 mm/s of shift, and a p electron −0.4."]}, "run_times": {"this_property": ["r²SCAN single point with electric field gradients, 2 runs (3 atoms): 10 s (19×19×19 k-mesh) and 19 s (26×26×26 k-mesh) on 4 vCPUs (AMD EPYC).", "r²SCAN single point (3 atoms, 15×15×15 k-mesh): 8 s on 4 vCPUs (AMD EPYC).", "Together these used 2.5 vCPU-minutes."]}}